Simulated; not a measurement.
{"formula": "C5H11NO2", "space_group": "P2_1/c", "property": "electric field gradients and quadrupole couplings", "method": {"name": "r²SCAN+rVV10", "program": "dft", "known_error": "In our tests on 74 crystals, 83 quadrupole couplings of various elements lay typically 10% from the measured ones, and within 25% four times in five, though small ones can be far off."}, "notes": ["The gradients are for atoms at rest. Vzz is the tensor's principal value of largest size. A coupling is the size of eQVzz/h, for the isotope's tabulated quadrupole moment Q (Stone, IAEA, INDC(NDS)-0833, 2021). A site's number counts its element's sites in the structure's order.", "Our tests had no ²H, and no ¹⁴N in a molecule. Where water or a CH₃, NH₃ or NH₄ group turns, a measured coupling is an average, and can be far smaller.", "The remaining notes are on the crystal's structure and ground state.", "In a crystal of molecules, the gap in r²SCAN+rVV10 was typically 35 to 45% narrower than by G₀W₀ in our tests."], "caution": "Some of these results are doubtful; see the notes after them.", "structure": {"cell": {"a": 5.168, "b": 9.238, "c": 13.07, "beta": 99.34}, "sites": [["C", "4e", 0.0138, 0.0791, 0.3544], ["C", "4e", 0.03, 0.6738, 0.4173], ["C", "4e", 0.166, 0.6262, 0.3283], ["C", "4e", 0.2964, 0.4796, 0.3499], ["C", "4e", 0.354, 0.757, 0.8044], ["H", "4e", 0.064, 0.2213, 0.5995], ["H", "4e", 0.1187, 0.0952, 0.0695], ["H", "4e", 0.1738, 0.684, 0.488], ["H", "4e", 0.1555, 0.1009, 0.8677], ["H", "4e", 0.2441, 0.6624, 0.7714], ["H", "4e", 0.2329, 0.0342, 0.4931], ["H", "4e", 0.4125, 0.0815, 0.3947], ["H", "4e", 0.383, 0.0572, 0.7841], ["H", "4e", 0.4814, 0.7056, 0.2514], ["H", "4e", 0.452, 0.4885, 0.4169], ["H", "4e", 0.4767, 0.7233, 0.8764], ["O", "4e", 0.0547, 0.1121, 0.2585], ["O", "4e", 0.203, 0.5548, 0.121], ["N", "4e", 0.2397, 0.0765, 0.4216]], "relaxed_in": "r²SCAN+rVV10", "starting_structure": "a measured one from the Crystallography Open Database"}, "values": {"sites": {"C1": {"Vzz_1e21_V_per_m2": 2.44, "asymmetry": 0.95}, "C2": {"Vzz_1e21_V_per_m2": 0.63, "asymmetry": 0.29}, "C3": {"Vzz_1e21_V_per_m2": 5.06, "asymmetry": 0.03}, "C4": {"Vzz_1e21_V_per_m2": 0.72, "asymmetry": 0.91}, "C5": {"Vzz_1e21_V_per_m2": 0.81, "asymmetry": 0.62}, "H1": {"Vzz_1e21_V_per_m2": 2.79, "asymmetry": 0.03, "isotope": "2H", "quadrupole_coupling_size_MHz": 0.193, "highest_NQR_line_MHz": 0.146}, "H2": {"Vzz_1e21_V_per_m2": 2.83, "asymmetry": 0.03, "isotope": "2H", "quadrupole_coupling_size_MHz": 0.195, "highest_NQR_line_MHz": 0.148}, "H3": {"Vzz_1e21_V_per_m2": 2.8, "asymmetry": 0.03, "isotope": "2H", "quadrupole_coupling_size_MHz": 0.193, "highest_NQR_line_MHz": 0.147}, "H4": {"Vzz_1e21_V_per_m2": 2.8, "asymmetry": 0.03, "isotope": "2H", "quadrupole_coupling_size_MHz": 0.194, "highest_NQR_line_MHz": 0.147}, "H5": {"Vzz_1e21_V_per_m2": 2.79, "asymmetry": 0.03, "isotope": "2H", "quadrupole_coupling_size_MHz": 0.193, "highest_NQR_line_MHz": 0.146}, "H6": {"Vzz_1e21_V_per_m2": 3.12, "asymmetry": 0.21, "isotope": "2H", "quadrupole_coupling_size_MHz": 0.215, "highest_NQR_line_MHz": 0.173}, "H7": {"Vzz_1e21_V_per_m2": 3.45, "asymmetry": 0.18, "isotope": "2H", "quadrupole_coupling_size_MHz": 0.239, "highest_NQR_line_MHz": 0.19}, "H8": {"Vzz_1e21_V_per_m2": 2.83, "asymmetry": 0.02, "isotope": "2H", "quadrupole_coupling_size_MHz": 0.196, "highest_NQR_line_MHz": 0.148}, "H9": {"Vzz_1e21_V_per_m2": 2.85, "asymmetry": 0.04, "isotope": "2H", "quadrupole_coupling_size_MHz": 0.197, "highest_NQR_line_MHz": 0.15}, "H10": {"Vzz_1e21_V_per_m2": 2.84, "asymmetry": 0.03, "isotope": "2H", "quadrupole_coupling_size_MHz": 0.196, "highest_NQR_line_MHz": 0.149}, "H11": {"Vzz_1e21_V_per_m2": 2.81, "asymmetry": 0.03, "isotope": "2H", "quadrupole_coupling_size_MHz": 0.194, "highest_NQR_line_MHz": 0.147}, "O1": {"Vzz_1e21_V_per_m2": 16.3, "asymmetry": 0.45, "isotope": "17O", "quadrupole_coupling_size_MHz": 10.1, "highest_NQR_line_MHz": 2.92}, "O2": {"Vzz_1e21_V_per_m2": -12.7, "asymmetry": 0.75, "isotope": "17O", "quadrupole_coupling_size_MHz": 7.86, "highest_NQR_line_MHz": 2.16}, "N": {"Vzz_1e21_V_per_m2": -7.79, "asymmetry": 0.33, "Vzz_axis": "at 83° to the line to its nearest atom, an H", "isotope": "14N", "quadrupole_coupling_size_MHz": 3.85, "highest_NQR_line_MHz": 3.21}}}, "ground_state": {"method": "r²SCAN+rVV10", "program": "dft", "energy_above_hull_meV_per_atom": 80, "magnetic_order": "none"}, "notes_on_the_results": {"notes": ["By Löwdin's projections, N's p orbital along the axis of Vzz holds 1.69 electrons, and the two across it 1.29 each on average. These counts move charge from anions to cations, so they compare only between sites with like neighbours, and to about 0.03 electron. In our tests such counts followed large changes of a gradient, but not always those of about 10%.", "Where the asymmetry is near 1, Vzz's sign and axis say little.", "The remaining notes are on the crystal's structure and ground state.", "Its volume ends 8% smaller and its cell's b ends 7% shorter than in the measured structure from which it began. The calculation leaves out thermal and zero-point expansion.", "Another structure of this formula, a measured one (COD 2005161) in space group P-1, made of separate C₅H₁₁O₂N molecules whose atoms are bonded differently, lies 15 meV per atom below the crystal."]}, "run_times": {"this_property": ["r²SCAN+rVV10 single point with electric field gradients (76 atoms, 72 k-points): 28 s on 16 vCPUs (Intel Xeon).", "r²SCAN+rVV10 single point (76 atoms, 72 k-points): 41 s on 16 vCPUs (Intel Xeon).", "Together these used 18 vCPU-minutes."]}}